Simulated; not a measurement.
{"formula": "Sc2Ni2In", "space_group": "Cmmm", "property": "electric field gradients and quadrupole couplings", "method": {"name": "r²SCAN", "program": "our DFT code", "known_error": "In our tests on 74 crystals, 83 quadrupole couplings of various elements lay typically 10% from the measured ones, and within 25% four times in five, though small ones can be far off."}, "notes": ["The gradients are for atoms at rest. Vzz is the tensor's principal value of largest size. A coupling is the size of eQVzz/h, for the isotope's tabulated quadrupole moment Q (Stone, IAEA, INDC(NDS)-0833, 2021).", "Spin–orbit coupling is left out, which can move the gradients at and beside In. In our tests it moved some heavy elements' by next to nothing, and Bi's in Bi₂Se₃ by over half.", "The gradient at Ni is less sure than the known error says. In our repeats of gradients over 0.3 × 10²¹ V/m² that passed our other checks, our DFT code's and VASP's sizes differed by over a quarter at 17 of 48 sites of Ni and 12 of 44 of Ir, against 4% of all others."], "caution": "Some of these results are doubtful; see the notes after them.", "values": {"sites": {"Sc": {"Vzz_1e21_V_per_m2": -1.44, "asymmetry": 0.47, "isotope": "45Sc", "quadrupole_coupling_size_MHz": 7.65, "highest_NQR_line_MHz": 1.6}, "Ni": {"Vzz_1e21_V_per_m2": 6.02, "asymmetry": 0.83, "isotope": "61Ni", "quadrupole_coupling_size_MHz": 23.6, "highest_NQR_line_MHz": 13.1}, "In": {"Vzz_1e21_V_per_m2": -16.7, "asymmetry": 0.16, "Vzz_axis": "along b (towards a neighbouring Ni)", "isotope": "115In", "quadrupole_coupling_size_MHz": 312, "highest_NQR_line_MHz": 51.9}}}, "structure": {"cell": {"a": 3.732, "b": 13.802, "c": 3.372}, "sites": [["Sc", "4i", 0, 0.1404, 0], ["Ni", "4j", 0, 0.3039, 0.5], ["In", "2c", 0.5, 0, 0.5]], "relaxed_in": "r²SCAN", "starting_structure": "a calculated one from the Open Quantum Materials Database"}, "ground_state": {"method": "r²SCAN", "program": "our DFT code", "energy_above_hull_meV_per_atom": 6, "magnetic_order": "none"}, "notes_on_the_results": {"notes": ["By Löwdin's projections, In's p orbital along the axis of Vzz holds 1.02 electrons, and the two across it 0.82 each on average. These counts move charge from anions to cations, so they compare only between sites with like neighbours, and to about 0.03 electron. In our tests such counts followed large changes of a gradient, but not always those of about 10%.", "At Sc and Ni, a coarser mesh of k-points may change the gradient by up to a quarter, or by 0.04 × 10²¹ V/m² where it is small.", "Where the asymmetry is near 1, Vzz's sign and axis say little."]}, "run_times": {"this_property": ["Our DFT code, r²SCAN single point with electric field gradients (5 atoms, 4,320 k-points): 15 s on 16 vCPUs (AMD EPYC).", "Our DFT code, r²SCAN single point with electric field gradients (5 atoms, 2,160 k-points): 32 s on 4 vCPUs (AMD EPYC).", "Our DFT code, r²SCAN single point (5 atoms, 1,024 k-points): 26 s on 4 vCPUs (AMD EPYC).", "Together these used 7.9 vCPU-minutes."]}}